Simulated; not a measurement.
{"formula": "ScTeS", "space_group": "Cmcm", "property": "electron–phonon coupling and superconductivity", "method": {"name": "Harmonic phonons and their coupling to the electrons by linear response in PBEsol, with spin–orbit coupling, and then the isotropic Eliashberg equations, with an assumed μ* of 0.13, the conventional value (arXiv:cond-mat/9604124), which we take at the phonons' root mean square energy", "program": "dft", "known_error": "In our tests on 11 heavy superconductors it gave 0.4 to 3.4 times the measured transition temperatures, and typically 0.8 times."}, "notes": ["The mesh of phonons stands for a supercell 12 Å wide. The electrons' smearing of 0.4 eV, with which the phonons were calculated, can hide a weak charge-density wave. For the sums over the Fermi surface, the phonons and their coupling were interpolated onto a much denser mesh.", "A transition temperature of zero means that none was found down to 0.1 K.", "It's in PBEsol since we don't run r²SCAN's linear response with spin–orbit coupling."], "caution": "Some of these results are doubtful; see the notes after them.", "structure": {"cell": {"a": 3.973, "b": 14.435, "c": 5.215}, "sites": [["Sc", "4c", 0, 0.1925, 0.25], ["Te", "4c", 0, 0.5398, 0.25], ["S", "4c", 0, 0.8059, 0.25]], "relaxed_in": "r²SCAN+rVV10", "starting_structure": "a calculated one from the Alexandria database"}, "values": {"electron_phonon_coupling_lambda": 0.32, "lambda_by_the_element_that_moves": {"Sc": 0.08, "Te": 0.16, "S": 0.07}, "three_lowest_branches_share_of_lambda_percent": 32, "most_strongly_coupled_share_of_the_zone_that_gives_half_of_lambda_percent": 33, "superconducting_temperature_K": 0.0, "superconducting_temperature_at_other_mu_star_K": {"0.10": 0, "0.16": 0}, "superconducting_temperature_anisotropic_K": 0.0, "sommerfeld_coefficient_with_phonon_enhancement_mJ_per_K2_per_mol_of_formula_units": 3.0, "states_of_both_spins_at_fermi_level_per_eV_per_atom": 0.32, "plasma_energy_eV": 4.0, "root_mean_square_fermi_speed_1e6_m_per_s": 0.67, "coupling_weighted_logarithmic_mean_phonon_energy_meV": 14, "coupling_weighted_root_mean_square_phonon_energy_meV": 20, "lambda_times_mean_square_phonon_energy_meV2": 130, "phonon_energy_below_which_half_of_lambda_lies_meV": 16, "highest_phonon_energy_meV": 38}, "ground_state": {"method": "r²SCAN+rVV10", "program": "dft", "energy_above_hull_meV_per_atom": 92, "magnetic_order": "none"}, "notes_on_the_results": {"notes": ["The values aren't for the structure given, but for the one to which it relaxes again in PBEsol without dispersion forces or spin–orbit coupling, where its volume is 3.3% smaller.", "With an eighth of the points on the mesh for the Fermi surface, λ comes out within 1%. The full mesh's density of states is within 3% of the converged one. The phonons' own mesh wasn't refined. The phonons were calculated directly at none of the wavevectors that would double the primitive cell, so an instability there could be missed."]}, "run_times": {"this_property": ["PBEsol single point, 2 runs (6 atoms): 7 s (72 k-points) and 9 s (640 k-points) on 4 vCPUs (Intel Xeon).", "PBEsol relaxation, 2 runs (6 atoms): 8 s (288 k-points, 6 steps) and 9 s (640 k-points, 4 steps) on 4 vCPUs (AMD EPYC 9R45).", "PBEsol+SOC DFPT electron–phonon coupling with its ground state, Boltzmann resistivity and Eliashberg equations (6 atoms, 405 k-points, 15-point q-mesh, 7,680-point fine k- and q-mesh): 64 min on 60 vCPUs (Intel Xeon).", "Together these used 64 vCPU-hours."]}}